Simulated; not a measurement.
{"series": "A film of polar (Pca2₁) Hf₀.₅Zr₀.₅O₂ (001), 12 cation planes thick, at the polar bulk's lattice, between two like electrodes", "what_changes": "both electrodes", "about": "These values are gathered from the members' own records, and the series may have further members that aren't given here. A pair of members is compared in the methods that have both. The methods disagree on it if two put it in opposite orders, each by more than any stated margin, and it's otherwise too close to tell if one is within that margin. Signs are counted likewise. A percentage is null where the mean size is within the margin. Agreement between methods doesn't show that they're right.", "quantities": [{"quantity": "the electron barrier at the top electrode, with the polarisation pointing towards it, with HSE06's band edges, in eV", "methods_and_checks": ["Each is a shorted, periodic stack at 0 K, relaxed in r²SCAN+rVV10 in VASP from one domain, with interfaces that the learned potential PET-MAD proposed. The other methods are single points on that structure. The electrodes are strained onto the film, by amounts and in cells that can differ between members. An alloy is one ordered arrangement. A stack with an electrode of pure Fe, Co or Ni has collinear spin, and any other has no spin, even if it's magnetic. A barrier is the distance from the Fermi level to the film's band edge, extrapolated to its outermost cations along the straight line of the electrostatic potential at its middle's atoms, whose slope is the field. In a polar (001) fluorite that line is fitted with a tail from each face, which falls to 31% a plane, so its field is the one that the middle would have without the faces' distortions. The values with HSE06's edges are r²SCAN+rVV10's, moved by HSE06's shift of the edge in the film's bulk, so for one bulk their changes are r²SCAN+rVV10's own. These ideal interfaces miss our marks against measured ones, which are rough, oxidised and full of defects. Our 52 barriers with HSE06's edges are a mean of 0.6 eV (28%) off, counting three that we couldn't calculate as wholly wrong, and their changes between electrodes 0.47 eV (94%), with 71% of signs right. In GaN the Fermi level always came out too near the valence band, by up to 1.2 eV. In our own tests, HSE06 in the whole stack differed from its edges alone by a mean of 0.15 eV, and by up to 0.7 (25%). An electrode twice as thick moved two stacks' barriers by up to 0.07 eV (3%), and Quantum ESPRESSO matched VASP's PBEsol barriers to a mean of 0.01 eV (under 1%). Faces of nearly the same energy can have very different barriers, and the search can miss a lower one. Between HfO₂, Hf₀.₅Zr₀.₅O₂ and ZrO₂ on one electrode, beyond the usual shift between those films, 30% of the barriers differed by over 0.25 eV (14% of their mean), and the worst by 2.5 eV, which can reverse the change on switching. So such a difference may come from the face that was found, and not from the film or electrode."], "members": [{"member": "Ni(001)", "note": "Its cell has 53 Å², with an electrode strained by up to 3%.", "HSE06's edges on r²SCAN+rVV10's line-up": 2.82}, {"member": "Si-ended CoSi₂(001)", "note": "Its cell has 26 Å², with an electrode strained by up to 5%.", "HSE06's edges on r²SCAN+rVV10's line-up": 1.96}]}, {"quantity": "the electron barrier at the top electrode, with the polarisation pointing towards it, in eV", "methods_and_checks": ["Each is a shorted, periodic stack at 0 K, relaxed in r²SCAN+rVV10 in VASP from one domain, with interfaces that the learned potential PET-MAD proposed. The other methods are single points on that structure. The electrodes are strained onto the film, by amounts and in cells that can differ between members. An alloy is one ordered arrangement. A stack with an electrode of pure Fe, Co or Ni has collinear spin, and any other has no spin, even if it's magnetic. A barrier is the distance from the Fermi level to the film's band edge, extrapolated to its outermost cations along the straight line of the electrostatic potential at its middle's atoms, whose slope is the field. In a polar (001) fluorite that line is fitted with a tail from each face, which falls to 31% a plane, so its field is the one that the middle would have without the faces' distortions. These ideal interfaces miss our marks against measured ones, which are rough, oxidised and full of defects. Our 52 barriers with HSE06's edges are a mean of 0.6 eV (28%) off, counting three that we couldn't calculate as wholly wrong, and their changes between electrodes 0.47 eV (94%), with 71% of signs right. In GaN the Fermi level always came out too near the valence band, by up to 1.2 eV. In our own tests, HSE06 in the whole stack differed from its edges alone by a mean of 0.15 eV, and by up to 0.7 (25%). An electrode twice as thick moved two stacks' barriers by up to 0.07 eV (3%), and Quantum ESPRESSO matched VASP's PBEsol barriers to a mean of 0.01 eV (under 1%). Faces of nearly the same energy can have very different barriers, and the search can miss a lower one. Between HfO₂, Hf₀.₅Zr₀.₅O₂ and ZrO₂ on one electrode, beyond the usual shift between those films, 30% of the barriers differed by over 0.25 eV (14% of their mean), and the worst by 2.5 eV, which can reverse the change on switching. So such a difference may come from the face that was found, and not from the film or electrode."], "members": [{"member": "Ni(001)", "note": "Its cell has 53 Å², with an electrode strained by up to 3%.", "r²SCAN+rVV10": 2.39, "PBEsol": 2.16, "LDA": 2.12, "RPBE": 2.22}, {"member": "Si-ended CoSi₂(001)", "note": "Its cell has 26 Å², with an electrode strained by up to 5%.", "r²SCAN+rVV10": 1.54, "PBEsol": 1.3, "LDA": 1.24, "RPBE": 1.38, "TASK": 1.92}], "agreement": {"margin": 0.05, "all methods": {"on_each_member's_sign": {"agree": 2, "disagree": 0}, "on_each_pair's_order": {"agree": 1, "disagree": 0}}, "PBEsol against r²SCAN+rVV10": {"on_each_member's_sign": {"agree": 2, "disagree": 0}, "on_each_pair's_order": {"agree": 1, "disagree": 0}, "mean_difference": -0.235, "mean_absolute_difference_as_percent_of_the_mean_size": 12.0, "mean_absolute_difference_in_changes_between_members_as_percent_of_their_mean_size": 1.2}, "LDA against r²SCAN+rVV10": {"on_each_member's_sign": {"agree": 2, "disagree": 0}, "on_each_pair's_order": {"agree": 1, "disagree": 0}, "mean_difference": -0.285, "mean_absolute_difference_as_percent_of_the_mean_size": 14.5, "mean_absolute_difference_in_changes_between_members_as_percent_of_their_mean_size": 3.5}, "RPBE against r²SCAN+rVV10": {"on_each_member's_sign": {"agree": 2, "disagree": 0}, "on_each_pair's_order": {"agree": 1, "disagree": 0}, "mean_difference": -0.165, "mean_absolute_difference_as_percent_of_the_mean_size": 8.4, "mean_absolute_difference_in_changes_between_members_as_percent_of_their_mean_size": 1.2}}}, {"quantity": "the electron barrier at the top electrode, with the polarisation pointing away from it, with HSE06's band edges, in eV", "methods_and_checks": ["Each is a shorted, periodic stack at 0 K, relaxed in r²SCAN+rVV10 in VASP from one domain, with interfaces that the learned potential PET-MAD proposed. The other methods are single points on that structure. The electrodes are strained onto the film, by amounts and in cells that can differ between members. An alloy is one ordered arrangement. A stack with an electrode of pure Fe, Co or Ni has collinear spin, and any other has no spin, even if it's magnetic. A barrier is the distance from the Fermi level to the film's band edge, extrapolated to its outermost cations along the straight line of the electrostatic potential at its middle's atoms, whose slope is the field. In a polar (001) fluorite that line is fitted with a tail from each face, which falls to 31% a plane, so its field is the one that the middle would have without the faces' distortions. The values with HSE06's edges are r²SCAN+rVV10's, moved by HSE06's shift of the edge in the film's bulk, so for one bulk their changes are r²SCAN+rVV10's own. These ideal interfaces miss our marks against measured ones, which are rough, oxidised and full of defects. Our 52 barriers with HSE06's edges are a mean of 0.6 eV (28%) off, counting three that we couldn't calculate as wholly wrong, and their changes between electrodes 0.47 eV (94%), with 71% of signs right. In GaN the Fermi level always came out too near the valence band, by up to 1.2 eV. In our own tests, HSE06 in the whole stack differed from its edges alone by a mean of 0.15 eV, and by up to 0.7 (25%). An electrode twice as thick moved two stacks' barriers by up to 0.07 eV (3%), and Quantum ESPRESSO matched VASP's PBEsol barriers to a mean of 0.01 eV (under 1%). Faces of nearly the same energy can have very different barriers, and the search can miss a lower one. Between HfO₂, Hf₀.₅Zr₀.₅O₂ and ZrO₂ on one electrode, beyond the usual shift between those films, 30% of the barriers differed by over 0.25 eV (14% of their mean), and the worst by 2.5 eV, which can reverse the change on switching. So such a difference may come from the face that was found, and not from the film or electrode."], "members": [{"member": "Ni(001)", "note": "Its cell has 53 Å², with an electrode strained by up to 3%.", "HSE06's edges on r²SCAN+rVV10's line-up": 2.36}, {"member": "Si-ended CoSi₂(001)", "note": "Its cell has 26 Å², with an electrode strained by up to 5%.", "HSE06's edges on r²SCAN+rVV10's line-up": 1.95}]}, {"quantity": "the electron barrier at the top electrode, with the polarisation pointing away from it, in eV", "methods_and_checks": ["Each is a shorted, periodic stack at 0 K, relaxed in r²SCAN+rVV10 in VASP from one domain, with interfaces that the learned potential PET-MAD proposed. The other methods are single points on that structure. The electrodes are strained onto the film, by amounts and in cells that can differ between members. An alloy is one ordered arrangement. A stack with an electrode of pure Fe, Co or Ni has collinear spin, and any other has no spin, even if it's magnetic. A barrier is the distance from the Fermi level to the film's band edge, extrapolated to its outermost cations along the straight line of the electrostatic potential at its middle's atoms, whose slope is the field. In a polar (001) fluorite that line is fitted with a tail from each face, which falls to 31% a plane, so its field is the one that the middle would have without the faces' distortions. These ideal interfaces miss our marks against measured ones, which are rough, oxidised and full of defects. Our 52 barriers with HSE06's edges are a mean of 0.6 eV (28%) off, counting three that we couldn't calculate as wholly wrong, and their changes between electrodes 0.47 eV (94%), with 71% of signs right. In GaN the Fermi level always came out too near the valence band, by up to 1.2 eV. In our own tests, HSE06 in the whole stack differed from its edges alone by a mean of 0.15 eV, and by up to 0.7 (25%). An electrode twice as thick moved two stacks' barriers by up to 0.07 eV (3%), and Quantum ESPRESSO matched VASP's PBEsol barriers to a mean of 0.01 eV (under 1%). Faces of nearly the same energy can have very different barriers, and the search can miss a lower one. Between HfO₂, Hf₀.₅Zr₀.₅O₂ and ZrO₂ on one electrode, beyond the usual shift between those films, 30% of the barriers differed by over 0.25 eV (14% of their mean), and the worst by 2.5 eV, which can reverse the change on switching. So such a difference may come from the face that was found, and not from the film or electrode."], "members": [{"member": "Ni(001)", "note": "Its cell has 53 Å², with an electrode strained by up to 3%.", "r²SCAN+rVV10": 1.93, "PBEsol": 1.72, "LDA": 1.69, "RPBE": 1.76}, {"member": "Si-ended CoSi₂(001)", "note": "Its cell has 26 Å², with an electrode strained by up to 5%.", "r²SCAN+rVV10": 1.53, "PBEsol": 1.27, "LDA": 1.21, "RPBE": 1.36, "TASK": 1.86}], "agreement": {"margin": 0.05, "all methods": {"on_each_member's_sign": {"agree": 2, "disagree": 0}, "on_each_pair's_order": {"agree": 1, "disagree": 0}}, "PBEsol against r²SCAN+rVV10": {"on_each_member's_sign": {"agree": 2, "disagree": 0}, "on_each_pair's_order": {"agree": 1, "disagree": 0}, "mean_difference": -0.235, "mean_absolute_difference_as_percent_of_the_mean_size": 13.6, "mean_absolute_difference_in_changes_between_members_as_percent_of_their_mean_size": 12.5}, "LDA against r²SCAN+rVV10": {"on_each_member's_sign": {"agree": 2, "disagree": 0}, "on_each_pair's_order": {"agree": 1, "disagree": 0}, "mean_difference": -0.28, "mean_absolute_difference_as_percent_of_the_mean_size": 16.2, "mean_absolute_difference_in_changes_between_members_as_percent_of_their_mean_size": 20.0}, "RPBE against r²SCAN+rVV10": {"on_each_member's_sign": {"agree": 2, "disagree": 0}, "on_each_pair's_order": {"agree": 1, "disagree": 0}, "mean_difference": -0.17, "mean_absolute_difference_as_percent_of_the_mean_size": 9.8, "mean_absolute_difference_in_changes_between_members_as_percent_of_their_mean_size": 0.0}}}, {"quantity": "the upward polarisation in the film's middle, as a share of the bulk's at the same strain, after relaxing from the upward state", "methods_and_checks": ["Each is a shorted, periodic stack at 0 K, relaxed in r²SCAN+rVV10 in VASP from one domain, with interfaces that the learned potential PET-MAD proposed. The other methods are single points on that structure. The electrodes are strained onto the film, by amounts and in cells that can differ between members. An alloy is one ordered arrangement. A stack with an electrode of pure Fe, Co or Ni has collinear spin, and any other has no spin, even if it's magnetic. The barriers' changes on switching also miss our mark. Eight are a mean of 0.7 eV (130%) from measured ones, which is worse than guessing no change. SrRuO₃'s screening length on BaTiO₃ is 2.1 and 3.4 times two measured ones. An electrode twice as thick moved two stacks' changes by 0.05 eV (14 and 10%). Faces of nearly the same energy can have very different barriers, and the search can miss a lower one. Between HfO₂, Hf₀.₅Zr₀.₅O₂ and ZrO₂ on one electrode, beyond the usual shift between those films, 30% of the barriers differed by over 0.25 eV (14% of their mean), and the worst by 2.5 eV, which can reverse the change on switching. So such a difference may come from the face that was found, and not from the film or electrode."], "members": [{"member": "Ni(001)", "note": "Its cell has 53 Å², with an electrode strained by up to 3%.", "r²SCAN+rVV10": 1.05}, {"member": "Si-ended CoSi₂(001)", "note": "Its cell has 26 Å², with an electrode strained by up to 5%.", "r²SCAN+rVV10": 1.0}]}, {"quantity": "the top electrode's electron barrier with the polarisation pointing away from it, less that with it pointing towards it, in eV", "methods_and_checks": ["Each is a shorted, periodic stack at 0 K, relaxed in r²SCAN+rVV10 in VASP from one domain, with interfaces that the learned potential PET-MAD proposed. The other methods are single points on that structure. The electrodes are strained onto the film, by amounts and in cells that can differ between members. An alloy is one ordered arrangement. A stack with an electrode of pure Fe, Co or Ni has collinear spin, and any other has no spin, even if it's magnetic. A barrier is the distance from the Fermi level to the film's band edge, extrapolated to its outermost cations along the straight line of the electrostatic potential at its middle's atoms, whose slope is the field. In a polar (001) fluorite that line is fitted with a tail from each face, which falls to 31% a plane, so its field is the one that the middle would have without the faces' distortions. A cubic electrode on a perovskite starts from one registry in both polarities, and otherwise each polarity has its own lowest interfaces. A change in their bonding can outweigh the imperfect screening, and reverse the sign. The barriers' changes on switching also miss our mark. Eight are a mean of 0.7 eV (130%) from measured ones, which is worse than guessing no change. SrRuO₃'s screening length on BaTiO₃ is 2.1 and 3.4 times two measured ones. An electrode twice as thick moved two stacks' changes by 0.05 eV (14 and 10%). Faces of nearly the same energy can have very different barriers, and the search can miss a lower one. Between HfO₂, Hf₀.₅Zr₀.₅O₂ and ZrO₂ on one electrode, beyond the usual shift between those films, 30% of the barriers differed by over 0.25 eV (14% of their mean), and the worst by 2.5 eV, which can reverse the change on switching. So such a difference may come from the face that was found, and not from the film or electrode."], "members": [{"member": "Ni(001)", "note": "Its cell has 53 Å², with an electrode strained by up to 3%.", "r²SCAN+rVV10": -0.46, "PBEsol": -0.44, "LDA": -0.43, "RPBE": -0.45}, {"member": "Si-ended CoSi₂(001)", "note": "Its cell has 26 Å², with an electrode strained by up to 5%.", "r²SCAN+rVV10": -0.01, "PBEsol": -0.03, "LDA": -0.04, "RPBE": -0.02, "TASK": -0.05}], "agreement": {"margin": 0.05, "all methods": {"on_each_member's_sign": {"agree": 1, "disagree": 0, "too_close_to_tell": 1}, "on_each_pair's_order": {"agree": 1, "disagree": 0}}, "PBEsol against r²SCAN+rVV10": {"on_each_member's_sign": {"agree": 1, "disagree": 0, "too_close_to_tell": 1}, "on_each_pair's_order": {"agree": 1, "disagree": 0}, "mean_difference": 0.0, "mean_absolute_difference_as_percent_of_the_mean_size": 8.5, "mean_absolute_difference_in_changes_between_members_as_percent_of_their_mean_size": 8.9}, "LDA against r²SCAN+rVV10": {"on_each_member's_sign": {"agree": 1, "disagree": 0, "too_close_to_tell": 1}, "on_each_pair's_order": {"agree": 1, "disagree": 0}, "mean_difference": 0.0, "mean_absolute_difference_as_percent_of_the_mean_size": 12.8, "mean_absolute_difference_in_changes_between_members_as_percent_of_their_mean_size": 13.3}, "RPBE against r²SCAN+rVV10": {"on_each_member's_sign": {"agree": 1, "disagree": 0, "too_close_to_tell": 1}, "on_each_pair's_order": {"agree": 1, "disagree": 0}, "mean_difference": 0.0, "mean_absolute_difference_as_percent_of_the_mean_size": 4.3, "mean_absolute_difference_in_changes_between_members_as_percent_of_their_mean_size": 4.4}}}, {"quantity": "the top electrode's effective screening length, in Å", "methods_and_checks": ["Each is a shorted, periodic stack at 0 K, relaxed in r²SCAN+rVV10 in VASP from one domain, with interfaces that the learned potential PET-MAD proposed. The other methods are single points on that structure. The electrodes are strained onto the film, by amounts and in cells that can differ between members. An alloy is one ordered arrangement. A stack with an electrode of pure Fe, Co or Ni has collinear spin, and any other has no spin, even if it's magnetic. A barrier is the distance from the Fermi level to the film's band edge, extrapolated to its outermost cations along the straight line of the electrostatic potential at its middle's atoms, whose slope is the field. In a polar (001) fluorite that line is fitted with a tail from each face, which falls to 31% a plane, so its field is the one that the middle would have without the faces' distortions. The effective screening length is ε₀ times the barrier's change on switching, over the displacement field's. A cubic electrode on a perovskite starts from one registry in both polarities, and otherwise each polarity has its own lowest interfaces. A change in their bonding can outweigh the imperfect screening, and reverse the sign. The barriers' changes on switching also miss our mark. Eight are a mean of 0.7 eV (130%) from measured ones, which is worse than guessing no change. SrRuO₃'s screening length on BaTiO₃ is 2.1 and 3.4 times two measured ones. An electrode twice as thick moved two stacks' changes by 0.05 eV (14 and 10%). Faces of nearly the same energy can have very different barriers, and the search can miss a lower one. Between HfO₂, Hf₀.₅Zr₀.₅O₂ and ZrO₂ on one electrode, beyond the usual shift between those films, 30% of the barriers differed by over 0.25 eV (14% of their mean), and the worst by 2.5 eV, which can reverse the change on switching. So such a difference may come from the face that was found, and not from the film or electrode."], "members": [{"member": "Ni(001)", "note": "Its cell has 53 Å², with an electrode strained by up to 3%.", "r²SCAN+rVV10": -0.035}, {"member": "Si-ended CoSi₂(001)", "note": "Its cell has 26 Å², with an electrode strained by up to 5%.", "r²SCAN+rVV10": -0.001}]}, {"quantity": "the field along the polarisation, in MV/cm", "methods_and_checks": ["Each is a shorted, periodic stack at 0 K, relaxed in r²SCAN+rVV10 in VASP from one domain, with interfaces that the learned potential PET-MAD proposed. The other methods are single points on that structure. The electrodes are strained onto the film, by amounts and in cells that can differ between members. An alloy is one ordered arrangement. A stack with an electrode of pure Fe, Co or Ni has collinear spin, and any other has no spin, even if it's magnetic. A barrier is the distance from the Fermi level to the film's band edge, extrapolated to its outermost cations along the straight line of the electrostatic potential at its middle's atoms, whose slope is the field. In a polar (001) fluorite that line is fitted with a tail from each face, which falls to 31% a plane, so its field is the one that the middle would have without the faces' distortions. A cubic electrode on a perovskite starts from one registry in both polarities, and otherwise each polarity has its own lowest interfaces. A change in their bonding can outweigh the imperfect screening, and reverse the sign. The barriers' changes on switching also miss our mark. Eight are a mean of 0.7 eV (130%) from measured ones, which is worse than guessing no change. SrRuO₃'s screening length on BaTiO₃ is 2.1 and 3.4 times two measured ones. An electrode twice as thick moved two stacks' changes by 0.05 eV (14 and 10%). Faces of nearly the same energy can have very different barriers, and the search can miss a lower one. Between HfO₂, Hf₀.₅Zr₀.₅O₂ and ZrO₂ on one electrode, beyond the usual shift between those films, 30% of the barriers differed by over 0.25 eV (14% of their mean), and the worst by 2.5 eV, which can reverse the change on switching. So such a difference may come from the face that was found, and not from the film or electrode."], "members": [{"member": "Ni(001)", "note": "Its cell has 53 Å², with an electrode strained by up to 3%.", "r²SCAN+rVV10": 1.67, "PBEsol": 1.58, "LDA": 1.55, "RPBE": 1.63}, {"member": "Si-ended CoSi₂(001)", "note": "Its cell has 26 Å², with an electrode strained by up to 5%.", "r²SCAN+rVV10": 0.04, "PBEsol": 0.11, "LDA": 0.14, "RPBE": 0.07, "TASK": 0.2}], "agreement": {"margin": 0.3, "all methods": {"on_each_member's_sign": {"agree": 1, "disagree": 0, "too_close_to_tell": 1}, "on_each_pair's_order": {"agree": 1, "disagree": 0}}, "PBEsol against r²SCAN+rVV10": {"on_each_member's_sign": {"agree": 1, "disagree": 0, "too_close_to_tell": 1}, "on_each_pair's_order": {"agree": 1, "disagree": 0}, "mean_difference": -0.01, "mean_absolute_difference_as_percent_of_the_mean_size": 9.4, "mean_absolute_difference_in_changes_between_members_as_percent_of_their_mean_size": 9.8}, "LDA against r²SCAN+rVV10": {"on_each_member's_sign": {"agree": 1, "disagree": 0, "too_close_to_tell": 1}, "on_each_pair's_order": {"agree": 1, "disagree": 0}, "mean_difference": -0.01, "mean_absolute_difference_as_percent_of_the_mean_size": 12.9, "mean_absolute_difference_in_changes_between_members_as_percent_of_their_mean_size": 13.5}, "RPBE against r²SCAN+rVV10": {"on_each_member's_sign": {"agree": 1, "disagree": 0, "too_close_to_tell": 1}, "on_each_pair's_order": {"agree": 1, "disagree": 0}, "mean_difference": -0.005, "mean_absolute_difference_as_percent_of_the_mean_size": 4.1, "mean_absolute_difference_in_changes_between_members_as_percent_of_their_mean_size": 4.3}}}]}